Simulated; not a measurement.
{"formula": "Mg8IrBi2", "space_group": "C2/m", "property": "orbital make-up of the electronic states", "method": {"name": "r²SCAN, with Löwdin's projections of the states", "program": "our DFT code", "known_error": "In our tests on 61 crystals, our DFT code and VASP agreed within 0.05 eV on a centre and 1 point on a share nine times in ten, but another choice of orbitals often changes a share by 10 to 60% of itself, and typically moves a centre by 0.1 eV, or by 0.3 for an early metal's d and 0.7 for a metal's p."}, "notes": ["Our DFT code projects the states on free atoms' orbitals, made orthogonal by Löwdin's method, and our own script averages over energy, so counts and shares are approximate.", "A shell's centre is the mean energy of the middle 80% of its filled states, over all its element's atoms, and its marks are the means around their 10% and 90% points. Its count includes its share of the bonds, so a formally empty shell has one too.", "Energies are from the Fermi level, and states are counted down to −12 eV, or −17 for Bi 6s and Bi 6p. A shell may have gaps between its marks, so its centre is a mean and needn't be a level. Weight in a distant band can pull a mark far out, and the centre too.", "Densities of states are of both spins, and are converged to about 5%, except beside narrow peaks and in dips. Those at the Fermi level are averaged over about 0.1 eV, so beside a steep edge they take in its tail.", "These states are calculated without spin–orbit coupling, which would split Bi 6p and Ir 5d."], "caution": "Some of these results are doubtful; see the notes after them.", "structure": {"cell": {"a": 16.645, "b": 4.703, "c": 6.994, "beta": 113.9}, "sites": [["Mg", "4i", 0.0822, 0, 0.4082], ["Mg", "4i", 0.1431, 0, 0.9272], ["Mg", "4i", 0.3326, 0, 0.7614], ["Mg", "4i", 0.4781, 0, 0.1792], ["Ir", "2a", 0, 0, 0], ["Bi", "4i", 0.3173, 0, 0.3163]], "relaxed_in": "r²SCAN", "starting_structure": "a calculated one from the Alexandria database"}, "values": {"filled_shells": {"Ir 5d": {"electrons_per_atom": 8.8, "centre_eV": -2.69, "lower_mark_eV": -3.7, "upper_mark_eV": -1.8}, "Bi 6s": {"electrons_per_atom": 1.9, "centre_eV": -11.76, "lower_mark_eV": -12.1, "upper_mark_eV": -8.3}, "Bi 6p": {"electrons_per_atom": 4.8, "centre_eV": -3.33, "lower_mark_eV": -5.4, "upper_mark_eV": -1.4}}, "states_at_the_fermi_level_per_eV_per_atom": 0.33, "mean_states_per_eV_per_atom_in_ranges_from_the_fermi_level": {"−1.5 to 0 eV": 0.26, "−0.3 to 0 eV": 0.26, "0 to 0.3 eV": 0.4, "0 to 1.5 eV": 0.41}, "shares_at_the_fermi_level_percent": {"Ir 5d": 11, "Bi 6p": 6, "Bi 6s": 1, "the rest": 81}, "states_at_the_fermi_level_per_eV_per_atom_of_its_element": {"Ir 5d": 0.41, "Bi 6s": 0.023, "Bi 6p": 0.11}}, "ground_state": {"method": "r²SCAN", "program": "our DFT code", "energy_above_hull_meV_per_atom": 88, "magnetic_order": "none"}, "notes_on_the_results": {"notes": ["Within 1.5 eV of the Fermi level the density of states, per eV and atom and averaged over about 0.1 eV, is highest (0.44) at +0.95 eV. Within 1.5 eV of the Fermi level it is lowest (0.16) at −0.50 eV.", "The rest of the states lies in shells that aren't named, such as most elements' outer s, or in no orbital, as between the atoms. At the Fermi level it is so large that the named shells are a poor description. Most metals' empty p shells aren't projected on, so their neighbours' counts and shares take in part of that weight."]}, "run_times": {"this_property": ["Our DFT code, r²SCAN single point with density of states (11 atoms, 384 k-points, 2,475-point k-mesh for the density of states): 1.7 min on 16 vCPUs (Intel Xeon)."]}}